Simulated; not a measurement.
{"formula": "Cs2SeBr4", "space_group": "I4/mmm", "property": "lattice thermal conductivity", "of": {"temperature_K": 600}, "method": {"name": "the phonons' Boltzmann equation with three-phonon, four-phonon and isotope scattering, and wave-like tunnelling between branches, on forces from r²SCAN+rVV10", "program": "The DFT code, phono3py 4.13 and FourPhonon 1.3, with our own scripts for the force constants", "known_error": "In our tests near 300 K, some in PBEsol, crystals that were too anharmonic for this method or had imaginary modes came out at 0.3 to 4 times the measured value."}, "notes": ["The crystal is taken as perfectly ordered, and any mixing of its elements on one kind of site, as in a solid solution, would usually lower the conductivity, and greatly if their masses differ widely.", "Wavevectors q are in the reciprocal axes of the conventional cell.", "The remaining notes are on the crystal's structure and ground state.", "The gap of a halide in r²SCAN+rVV10 is typically 25 to 35% too narrow, by our tests."], "caution": "Some of these results are doubtful; see the notes after them.", "values": {"conductivity_W_per_m_K": null}, "structure": {"cell": {"a": 7.716, "c": 9.686}, "sites": [["Cs", "4d", 0, 0.5, 0.25], ["Se", "2a", 0, 0, 0], ["Br", "8h", 0.2402, 0.2402, 0]], "relaxed_in": "r²SCAN+rVV10", "starting_structure": "a calculated one from the Alexandria database"}, "ground_state": {"method": "r²SCAN+rVV10", "program": "dft", "energy_above_hull_meV_per_atom": 59, "magnetic_order": "none"}, "notes_on_the_results": {"notes": ["The conductivity isn't settled, since in displacements as large as thermal motion's at 600 K the cubic forces are 40.9% of the harmonic ones, and we trust force constants of the lattice at rest only up to 30%. The fitted force constants give no imaginary phonon.", "Its phonons' widths are on average 19.7% of their frequencies, counting none as over 100%, where we trust this perturbation theory only up to 8%. The solution itself came to 0.27 W/(m K), as a mean over directions. That and the figures below may be far off, and count as no values. In our tests, crystals that were too anharmonic mostly came out at 0.4 to 0.9 times their measured conductivities, but CuI at 4 times. The force constants were fitted to the forces in 98 randomly displaced supercells, with Born charges found by perturbation theory with r²SCAN.", "By direction, the solution came to 0.29 W/(m K) in the plane of a and b, and 0.24 along c.", "The heat capacity is 1.00 MJ/(m³ K). In displacements as large as classical thermal motion's, the cubic forces are 41% of the harmonic ones. The strongest bonds set that figure, which says little of a loosely held atom. Over all the modes, most of which carry little heat, the phonons' widths are on average 19.7% of their frequencies. Four-phonon collisions make 28% of the scattering of those that carry the heat.", "Half of the heat is carried by phonons below 26 cm⁻¹, and nine tenths below 161, in a spectrum that reaches 205 and whose widest gap runs from 126 to 137. Half is carried by free paths of over 1.7 nm, in modes that hold 4.7% of the heat capacity. Half is carried by phonons that are faster than 1.2 km/s, and half by those that live longer than 1.5 ps. These medians follow whichever modes still carry the heat, so more scattering can raise them.", "By frequency, in steps of 20 cm⁻¹ from zero, the shares of the heat are 34, 42, 8, 3, 1, 0, 0, 2 and 6%, with 5% above 180. By branch, counted from the lowest at each wavevector, the first 6 carry 26, 17, 13, 10, 12 and 2%, and the other 15 together 20%.", "These are the 8 modes with the largest shares of the heat on this mesh of 2,178 wavevectors, each with its number of equivalent wavevectors, its frequency, speed and lifetime, and their joint share: branch 1 at q = (1/11, 0, 1/9), ×8, 6 cm⁻¹, 1.1 km/s, 41 ps, 2.4%; branch 3 at q = (1/11, 0, 0), ×4, 8 cm⁻¹, 2.1 km/s, 12 ps, 1.5%; branch 1 at q = (1/11, 1/11, 1/9), ×8, 8 cm⁻¹, 1.2 km/s, 18 ps, 1.2%; branch 1 at q = (1/11, 0, 0), ×4, 5 cm⁻¹, 1.3 km/s, 24 ps, 1.2%; branch 2 at q = (1/11, 0, 0), ×4, 6 cm⁻¹, 1.5 km/s, 16 ps, 1.0%; branch 3 at q = (0, 0, 1/9), ×2, 9 cm⁻¹, 2.2 km/s, 14 ps, 1.0%; branch 2 at q = (1/11, 0, 1/9), ×8, 8 cm⁻¹, 1.3 km/s, 11 ps, 1.0%; branch 3 at q = (1/11, 0, 1/9), ×8, 13 cm⁻¹, 2.2 km/s, 3.7 ps, 0.9%. The modes nearest Γ also stand for the longer waves that the mesh misses, so their shares, and those of the lowest frequencies, depend on the mesh. The four-phonon rates are sampled at random, so the lifetime and share of a mode that is scattered mostly that way can be far off.", "It would be 34% higher without four-phonon scattering, the same with one isotope of each element, and the same by relaxation times, which treat every collision as resisting the flow. Tunnelling between modes gives 38% of it, or 0.10 W/(m K), which is left out of the shares of the heat above. Our own correction for the longest sound waves, which phono3py's mesh samples poorly, gives 3% of the conductivity. In grains of 100 nm, whose walls scatter every phonon, it is 0.27 W/(m K), or 100% as much. That includes 0.11 W/(m K) of tunnelling, which was calculated again with the walls' scattering added to the modes' widths. Of the heat in those grains, tunnelling aside, half is carried below 27 cm⁻¹ and nine tenths below 162, and the lowest three branches carry 55%. With tunnelling, the conductivity within such a grain is 0.28 W/(m K) along a, 0.28 along b and 0.23 along c. Tunnelling isn't calculated again for the mean values without four-phonon scattering and with one isotope of each element, but is held at 0.10 W/(m K).", "By the fitted force constants, the lowest optical mode at Γ is 10 cm⁻¹, with 56% of its kinetic energy on Cs and 44% on Br; and the lowest mode of the waves that double the cell, at q = (1/2, 0, 1/2), is 20 cm⁻¹, with 45% of its kinetic energy on Cs, 44% on Br and 10% on Se. Under 40 cm⁻¹ the fit can be off by tens of cm⁻¹, and can hide a weak instability. A mode can be low because its atoms are heavy, so these shares needn't show which atom is held most loosely.", "At 600 K its phonons are strongly damped. Heat then also shifts their frequencies, which is left out, and can change the value by a third or more.", "A separate calculation of its harmonic spectrum, by frozen waves, found no imaginary mode at its own wavevectors."]}, "run_times": {"this_property": ["Drawing of randomly displaced supercells: 1 s on 4 vCPUs (AMD EPYC).", "r²SCAN+rVV10 single point, 18 runs: from 5 s (35 atoms, 9 k-points) to 16 s (28 atoms, 2×2×2 k-mesh) on 16 vCPUs, summing to 2.8 min.", "r²SCAN+rVV10 single point, 84 runs: from 12 s (21 atoms, 4 k-points) to 26 s (28 atoms, 4 k-points) on 4 vCPUs (Intel Xeon), summing to 29 min.", "r²SCAN DFPT permittivity and Born charges with their ground state (7 atoms, 75 k-points, further k-points of its own for the field's response): 16 s on 16 vCPUs (Intel Xeon).", "phono3py and FourPhonon, phonon Boltzmann transport with three-phonon scattering and randomly sampled four-phonon processes, after a fit of force constants to given forces (7 atoms, 2,178 three-phonon q-points): 4.4 min on 16 vCPUs (AMD EPYC).", "Together these used 3.9 vCPU-hours."]}}